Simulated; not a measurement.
{"formula": "Y2SnF8", "space_group": "C2/m", "property": "refractive index and optical absorption", "method": {"name": "r²SCAN by independent particles, moved to HSE06's gap, without excitons, local fields, phonons or spin–orbit coupling", "program": "dft", "known_error": "In our tests on 54 crystals with direct gaps over 1.2 eV, it missed the refractive index measured below the gap by 3% on average, while Abbe numbers were about a quarter too high, and absorption near the edge was often only half the measured."}, "notes": ["The onsets rest on HSE06's gap, which is too narrow in such halides, and leave out excitons, which lower a real edge and so take back part of that error. In our tests on five, that gap lay from 1.5 eV under the measured edge of absorption to 0.3 above it.", "Coordinates of k are in the reciprocal axes of the conventional cell.", "The remaining notes are on the crystal's structure and ground state.", "The gap of a halide in r²SCAN is typically 25 to 35% too narrow, by our tests."], "caution": "Some of these results are doubtful; see the notes after them.", "structure": {"cell": {"a": 6.895, "b": 10.223, "c": 4.235, "beta": 102.14}, "sites": [["Y", "4g", 0, 0.3207, 0], ["Sn", "2c", 0, 0, 0.5], ["F", "4h", 0, 0.246, 0.5], ["F", "4i", 0.3792, 0, 0.7074], ["F", "8j", 0.191, 0.1364, 0.0766]], "relaxed_in": "r²SCAN", "starting_structure": "a calculated one from the Alexandria database"}, "values": {"refractive_index_at_long_wavelengths": 1.68, "electronic_permittivity": 2.83, "refractive_index_at_589_nm": 1.71, "refractive_index_at_589_nm_by_polarisation": {"at 27° from c": 1.69, "at 15° from a": 1.71, "along b": 1.72}, "birefringence_at_long_wavelengths": 0.024, "birefringence_at_589_nm": 0.023, "abbe_number": 46, "onset_of_direct_absorption_at_1_per_μm_eV": 6.14, "onset_above_band_gap_eV": 0.03, "onset_of_direct_absorption_at_10_per_μm_eV": 6.3, "direct_absorption_at_589_nm_per_μm": 0, "efficiency_of_an_ideal_solar_cell_0.5_μm_thick_by_direct_absorption_percent": 0.0}, "ground_state": {"method": "r²SCAN", "program": "dft", "energy_above_hull_meV_per_atom": 66, "magnetic_order": "none"}, "notes_on_the_results": {"notes": ["Every transition is moved up by 0.89 eV, which makes the least direct gap 6.14 eV, as in HSE06. The band gap in HSE06 is 6.10 eV, and without phonons nothing is absorbed between the two.", "The transition across r²SCAN's least direct gap, at the zone-boundary point k = (0, 0, 0.5), is allowed: its Kane energy 2|p|²/m is 2.03 eV, as a mean over polarisations.", "Some polarisation reaches 1 per μm at 6.14 eV, and at 6.78 eV all of them do, a spread of 0.65 eV. The first polarisation lies at 10° from c and the last perpendicular to the bc plane, 82° apart.", "Up to 13 eV, the mean ε₂, smoothed by 0.1 eV, has peaks of 4.9 at 7.6 eV, 1.9 at 9.3 eV and 4.0 at 12.7 eV.", "Spin–orbit coupling, which is left out, narrows the least direct gap by 0.07 eV, and may move the onsets by as much."]}, "run_times": {"this_property": ["HSE06 single point with band energies (11 atoms, 36 k-points, bands at 5 k-points): 11 s on 16 vCPUs (AMD EPYC).", "r²SCAN single point with independent-particle optics (11 atoms, 128 k-points, 89 bands, k·p interpolation between the k-points): 21 s on 4 vCPUs (AMD EPYC).", "r²SCAN single point with independent-particle optics (11 atoms, 128 k-points, 1 k-point for the optics, 31 empty bands): 10 s on 4 vCPUs (AMD EPYC).", "Together these used 5.0 vCPU-minutes."]}}